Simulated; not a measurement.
{"formula": "Na3Ca3AlP4", "space_group": "P6_3mc", "property": "relaxed structure and formation energy", "method": {"name": "r²SCAN", "program": "dft", "known_error": "On compounds other than oxides and halides in our tests, it missed measured formation enthalpies by 0.06 eV per atom and volumes by 1.6% on average. Its competing phases and elements may have used one too. Put on one zero, their energies agreed within 0.13 meV per atom in nine of ten, but about one magnetic run in fifty ended in another state."}, "notes": ["A learned potential took the relaxation's first steps, and DFT finished it. No distortion of lower symmetry was looked for, except any that an order of spins or orbitals brings, so the crystal may be unstable against one.", "The hull is built from a list of measured and predicted phases of these elements, in the same method. Most of those were relaxed by a learned potential and then loosely by DFT, which in a few left the potential's cell as it was.", "A label such as P1 counts that element's sites, in the structure's order.", "The formation energy is relative to bcc Na, fcc Ca, fcc Al and black P (measured enthalpies usually start from red P or else from white P, which lies higher).", "Our list of phases has no other structure of this formula, so none was compared.", "The gap in r²SCAN is typically 20 to 30% too narrow, by our tests."], "structure": {"cell": {"a": 9.158, "c": 7.025}, "sites": [["Na", "6c", 0.1357, 0.8643, 0], ["Ca", "6c", 0.474, 0.526, 0.3301], ["Al", "2b", "1/3", "2/3", 0.7096], ["P", "2b", "1/3", "2/3", 0.0546], ["P", "6c", 0.1919, 0.8081, 0.603]], "relaxed_in": "r²SCAN", "before_relaxation": {"source": "a measured one from the Crystallography Open Database", "space_group": "P6_3mc", "cell": {"a": 9.166, "c": 7.027}, "sites": [["Na", "6c", 0.1349, 0.8651, 0], ["Ca", "6c", 0.4743, 0.5257, 0.3281], ["Al", "2b", "1/3", "2/3", 0.7084], ["P", "2b", "1/3", "2/3", 0.0516], ["P", "6c", 0.192, 0.808, 0.6021]]}}, "values": {"formation_energy_eV_per_atom": -1.028, "energy_above_hull_meV_per_atom": 0, "cohesive_energy_eV_per_atom": 3.45, "band_gap_eV": 1.55, "gap_is_direct": true, "least_direct_gap_eV": 1.55, "density_g_per_cm3": 2.21, "volume_Å3_per_atom": 23.19, "magnetic_order": "none", "dimensions_of_bonding": 3, "is_polar": true, "nearest_neighbours_Å": {"Al–P": 2.36, "Na–P": 2.81, "Ca–P": 2.95}, "neighbours": {"Na": "4 P (2 at 2.81, 1 at 2.93 and 1 at 3.16 Å) [NaP₄, with angles of 79, 101, 108 and 140°]", "Ca": "6 P (3 at 2.95, 2 at 3.17 and 1 at 3.44 Å), 1 Al at 3.17 Å and 2 Na at 3.32 Å [CaP₆ octahedron, uneven bonds, angles 72 to 99°]", "Al": "4 P (3 at 2.36 and 1 at 2.42 Å) [AlP₄ tetrahedron]", "P1": "1 Al at 2.42 Å, 6 Ca (3 at 2.95 and 3 at 3.44 Å) and 3 Na at 3.16 Å", "P2": "1 Al at 2.36 Å, 3 Na (2 at 2.81 and 1 at 2.93 Å) and 4 Ca (2 at 2.95 and 2 at 3.17 Å)"}, "shortest_distances_of_other_pairs_Å": {"Ca–Ca": 3.61, "Na–Na": 3.73, "Na–Al": 3.74}, "lowest_mixture_of_other_formulas": [{"formula": "NaCaP", "space_group": "F-43m", "share_of_atoms": 0.409, "formation_energy_eV_per_atom": -0.996, "structure_is_by_analogy": true}, {"formula": "Ca3AlP3", "space_group": "Pnma", "share_of_atoms": 0.318, "formation_energy_eV_per_atom": -1.277, "structure_is_by_analogy": true}, {"formula": "Na3AlP2", "space_group": "Ibam", "share_of_atoms": 0.273, "formation_energy_eV_per_atom": -0.655, "structure_is_from": "the Materials Project"}], "energy_above_that_mixture_meV_per_atom": -36}, "measured": ["Measured at 200 K: a = 9.166 Å and c = 7.027 Å (Wang et al., Journal of Solid State Chemistry, 2017; COD 1560546). The relaxed volume is 0.2% smaller. In the measured cell, the relaxed fractional coordinates put every atom within 0.02 Å of its measured place.", "Measured on Na3Ca3AlP4 (phase not stated): density 2.21 g/cm³ (200 K, hexagonal, X-ray density).", "Measured: volume 23.24 Å³/atom (200 K, diffraction)."], "notes_on_the_results": {"notes": ["Through its 4 P, Na shares faces with 2 Ca, edges with 2 Ca and 1 Al, and corners with 8 Na (Na–P–Na 83 to 119°), 8 Ca and 2 Al. Through its 6 P, Ca shares faces with 2 Na, 2 Ca and 1 Al, edges with 2 Na, 4 Ca and 1 Al, and corners with 8 Na, 8 Ca (Ca–P–Ca 130 to 142°) and 1 Al. Through its 4 P, Al shares faces with 3 Ca, edges with 3 Na and 3 Ca, and corners with 6 Na and 3 Ca.", "The relaxed crystal is itself among the listed phases, and the Materials Project or the COD lists a sample in its space group.", "No moments survive from a start with parallel spins.", "The band gap is direct, at Γ."]}, "run_times": {"relaxation_and_ground_state": ["r²SCAN single point, 2 runs (22 atoms): 46 s (96 k-points) and 65 s (36 k-points, spin-polarised) on 4 vCPUs (Intel Xeon).", "r²SCAN relaxation (22 atoms, 36 k-points, 4 steps): 16 s on 16 vCPUs (AMD EPYC).", "r²SCAN single point with band energies (22 atoms, 36 k-points, bands at 40 k-points): 19 s on 16 vCPUs (AMD EPYC).", "r²SCAN single point with band energies (22 atoms, 36 k-points, bands at 3 k-points): 20 s on 4 vCPUs (AMD EPYC).", "Together these used 18 vCPU-minutes."]}}